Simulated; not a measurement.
{"formula": "NaNdTiO4", "space_group": "P4/nmm", "property": "point defect", "of": {"defect": "interstitial H"}, "method": {"name": "r²SCAN supercell at one k-point, searched from several starting structures in PBEsol, corrected for its size, and set against HSE06's band edges", "program": "VASP 6.6.1, with our DFT code for the band edges and the permittivity, and pydefect 0.10.1 for the correction"}, "notes": ["Charges from +1 to −1 were calculated, in a supercell of 112 atoms whose images lie 10.5 Å apart. There, at one mean-value k-point, away from Γ, VASP relaxed eleven defect structures with PBEsol, and then, with r²SCAN, the best at each charge that the defect held. A relaxation stops, often at its first step in the second functional, once it is predicted to gain under 4 meV more in the first or 8 meV in the second, and that gain is counted. One that runs out of steps may have up to 50 meV left. The size correction (after Kumagai and Oba) uses a static permittivity of 11 to 29 by axis.", "Only its likeliest places were calculated, so a lower one may have been missed. Only the nearest neighbours are listed, so longer bonds may be left out.", "The remaining notes are on the crystal's structure and ground state.", "Nd is calculated as trivalent, with its 4f electrons held in the core, so their moment and levels are left out. Its PAW file is pslibrary's, regenerated with an added f projector that was set by agreement with VASP.", "The gap in r²SCAN is usually too narrow, but the 4f levels that are left out, above all Pr's and Tb's, can really lie inside a wide gap, and make the real one narrower still."], "caution": "Some of these results are doubtful; see the notes after them.", "values": {"stable_charges": null, "transition_levels": null, "formation_energy_with_fermi_level_at_valence_band_top_eV": null, "formation_energy_with_fermi_level_in_mid_gap_eV": null}, "structure": {"origin_choice": 2, "cell": {"a": 3.722, "c": 13.024}, "sites": [["Na", "2c", 0.25, 0.25, 0.0825], ["Nd", "2c", 0.25, 0.25, 0.3912], ["Ti", "2c", 0.25, 0.25, 0.773], ["O", "2c", 0.25, 0.25, 0.5704], ["O", "2c", 0.25, 0.25, 0.9071], ["O", "4f", 0.75, 0.25, 0.2645]], "relaxed_in": "r²SCAN", "starting_structure": "a calculated one from the Materials Project"}, "ground_state": {"method": "r²SCAN", "program": "our DFT code", "energy_above_hull_meV_per_atom": 0, "magnetic_order_without_4f_moments": "none"}, "notes_on_the_results": {"notes": ["The band edges are HSE06's, by our DFT code, 4.3 eV apart. Aligned by the mean electrostatic potential, HSE06's valence-band top lies 0.73 eV below r²SCAN's, and its conduction-band bottom 0.53 eV above r²SCAN's, whose gap is 3.03 eV with the supercell's settings. The 4f electrons of Nd are held in the core, so any band edge, level or trapping that they would bring is left out. Unless it is said below, a deep level stays put while those edges move, so its depth changes by that edge's shift.", "The defect's levels aren't settled, since the perfect crystal itself gains by the distortion that the defect sets off.", "What follows is what came out all the same, and none of it is settled. Started from the distortion around one of the defect's states, the perfect supercell falls by 0.11 eV in PBEsol, and each state's energy may hold a gain of that kind. As the Fermi level rises through the gap, the defect's charge goes from +1 to −1. (+1/−1) lies 3.50 eV above the valence-band top and 0.78 eV below the conduction-band bottom. It takes more than one electron at once (negative U), and there the charge 0 lies 0.24 eV higher with its electron self-trapped (and its self-interaction taken out).", "At a charge of +1, it has 1 O at 1.00 Å. At a charge of −1, it has 4 Nd at 2.34 Å and 6 O at 2.43 to 2.84 Å.", "Formation energy, not settled: 0.32 eV with the Fermi level in mid-gap (−1.82 eV at the valence-band top and 0.89 eV at the conduction-band bottom), under the conditions of growth that favour the defect most, with a chemical potential, counted from the element at 0 K, of −0.71 eV for H, in equilibrium with H₂ gas at 1000 K and 1 bar. Steam and other gaseous compounds are counted only as solids at 0 K, so in a crystal that hydrogen reduces easily the true energy is higher. Where the energy is below zero, the defect would form until it had moved the Fermi level. From H₂ gas at 1000 K and 1 bar, whatever else that would form, H⁺ costs −1.82 eV with the Fermi level at the valence-band top.", "At a charge of 0 the defect can capture a hole from the valence-band top, which frees 3.74 eV. Its luminescence isn't settled, since its levels aren't, so these numbers are only for information. The atoms then move, by 1.6 amu^½ Å in mass-weighted distance, and give 0.86 eV to phonons, so the emission peaks at 2.87 eV. Of that relaxation, 0.32 eV is the correction for the cell's size, mostly for the ions' polarisation beyond it. The motion and its forces are only those within the cell. By the forces that set off that motion, the phonons' mean energy is 87 meV, and so the Huang–Rhys factor is 9.9. That makes the band 0.65 eV wide at half its height in the cold, and 0.67 eV at 300 K. The two states' parabolas cross 2.4 eV up, which is the classical barrier to capture without light. Any error in HSE06's gap passes into these energies. This capture is at the level (+1/0), 3.74 eV above the valence-band top and 0.55 eV below the conduction-band bottom. That isn't among the levels above, since the state at a charge of 0 misses being stable by 0.24 eV where it comes nearest. In that state the electron traps itself. 84% of its orbital is on one Ti. The Ti's 6 bonds to O, of 1.87 to 2.32 Å, lengthen by between 0.02 and 0.11 Å."], "on_the_method": {"known_error": "This sort of defect wasn't checked systematically, but donors' levels deeper than 0.1 eV were 0.4 eV from measured ones on average, and anion vacancies' 0.6 eV; formation energies were 0.5 eV off for Schottky and Frenkel pairs, nearly all in halides, and a like calculation of neutral oxygen vacancies was 0.8 eV off."}}, "run_times": {"this_property": ["Our DFT code, r²SCAN single point (14 atoms, 50 k-points): 7 s on 4 vCPUs (AMD EPYC).", "Our DFT code, HSE06 single point with band energies (14 atoms, 36 k-points, bands at 1 k-point): 48 s on 16 vCPUs (AMD EPYC).", "Our DFT code, r²SCAN single point with band energies (14 atoms, 128 k-points, bands at 4 k-points): 8 s on 4 vCPUs (AMD EPYC).", "Our DFT code, r²SCAN DFPT Γ-point phonons, permittivity and Born charges with their ground state (14 atoms, 50 k-points, 144-point k-mesh for the field's response in a reduced basis, 288-point k-mesh for the sum of the electric susceptibility): 3.0 min on 16 vCPUs (AMD EPYC).", "pydefect, finite-size charge corrections, 19 runs: 2 to 5 s each on 4 vCPUs, summing to 58 s.", "Its runs, timed or not, include those on the perfect crystal, and any on an element, but not those behind its hull of competing phases."]}}